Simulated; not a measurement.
{"formula": "Au2In3Ga", "space_group": "P-4m2", "property": "relaxed structure and formation energy", "method": {"name": "r²SCAN", "program": "our DFT code", "known_error": "On alloys and other crystals with few anions or none in our tests, it missed measured formation enthalpies by 0.05 eV per atom and volumes by 1.5% on average. Its competing phases and elements may have used any of our builds. Put on one zero, their energies agreed within 0.13 meV per atom in nine of ten, but about one magnetic run in fifty ended in another state."}, "notes": ["A learned potential took the relaxation's first steps, and DFT finished it. No distortion of lower symmetry was looked for, except any that an order of spins or orbitals brings, so the crystal may be unstable against one.", "The values with spin–orbit coupling rest on a further run, with no atom moved. All the others leave it out. In our tests on six compounds, our DFT code and VASP differed by 0.01 eV per atom on average in the coupling's effect on the formation energy.", "The hull is built from a list of measured and predicted phases of these elements, in the same method. Most of those were relaxed by a learned potential and then loosely by DFT, which in a few left the potential's cell as it was.", "In our tests the cohesive energies of 22 transition metals missed by 0.4 eV per atom on average, and a compound carries its elements' errors in proportion.", "The states at the Fermi level are averaged over about 0.1 eV.", "A label such as In1 counts that element's sites, in the structure's order.", "The formation energy is relative to fcc Au, tetragonal In and α-Ga.", "Our list of phases has no other structure of this formula, so none was compared."], "values": {"formation_energy_eV_per_atom": -0.268, "energy_above_hull_meV_per_atom": 23, "cohesive_energy_eV_per_atom": 3.08, "band_gap_eV": 0.0, "states_at_fermi_level_per_eV_per_atom": 0.3, "unenhanced_sommerfeld_coefficient_mJ_per_K2_per_mol_of_atoms": 0.71, "density_g_per_cm3": 9.9, "volume_Å3_per_atom": 22.59, "magnetic_order": "none", "formation_energy_with_spin_orbit_eV_per_atom": -0.287, "band_gap_with_spin_orbit_eV": 0.0, "states_at_fermi_level_with_spin_orbit_per_eV_per_atom": 0.31, "dimensions_of_bonding": 3, "is_polar": false, "nearest_neighbours_Å": {"Au–Ga": 2.77, "Au–In": 2.77}, "neighbours": {"Au": "6 In (2 at 2.77 and 4 at 2.84 Å) and 2 Ga at 2.77 Å", "In1": "4 Au at 2.84 Å, 4 In at 3.23 Å and 2 Ga at 3.24 Å", "In2": "4 Au at 2.84 Å and 6 In (4 at 3.23 and 2 at 3.24 Å)", "In3": "4 Au at 2.77 Å, 4 Ga at 3.23 Å and 2 In at 3.24 Å", "Ga": "4 Au at 2.77 Å and 6 In (4 at 3.23 and 2 at 3.24 Å)"}, "lowest_mixture_of_other_formulas": [{"formula": "AuIn2", "space_group": "Fm-3m", "share_of_atoms": 0.75, "formation_energy_eV_per_atom": -0.312, "structure_is_from": "the Materials Project"}, {"formula": "AuGa2", "space_group": "Fm-3m", "share_of_atoms": 0.25, "formation_energy_eV_per_atom": -0.225, "structure_is_from": "the Materials Project"}], "energy_above_that_mixture_meV_per_atom": 23}, "structure": {"cell": {"a": 4.575, "c": 6.477}, "sites": [["Au", "2g", 0, 0.5, 0.2598], ["In", "1a", 0, 0, 0], ["In", "1b", 0.5, 0.5, 0], ["In", "1c", 0.5, 0.5, 0.5], ["Ga", "1d", 0, 0, 0.5]], "relaxed_in": "r²SCAN", "before_relaxation": {"source": "a calculated one from the Open Quantum Materials Database", "space_group": "P-4m2", "cell": {"a": 4.645, "c": 6.58}, "sites": [["Au", "2g", 0, 0.5, 0.2612], ["In", "1a", 0, 0, 0], ["In", "1b", 0.5, 0.5, 0], ["In", "1c", 0.5, 0.5, 0.5], ["Ga", "1d", 0, 0, 0.5]]}}, "notes_on_the_results": {"notes": ["The relaxed crystal is itself among the listed phases, one from OQMD.", "No lower state came from starting with parallel spins."]}, "run_times": {"relaxation_and_ground_state": ["The learned potential PET-MAD, first guess at the structure, which DFT may not use (6 atoms): 13 s on 4 vCPUs (AMD EPYC).", "Our DFT code, r²SCAN single point, 5 runs (6 atoms): from 7 s (256 k-points, light settings) to 12 s (256 k-points, spin-polarised, light settings) on 4 vCPUs (AMD EPYC), summing to 49 s.", "Our DFT code, r²SCAN relaxation (6 atoms, 256 k-points, 4 steps): 15 s on 4 vCPUs (AMD EPYC).", "Our DFT code, r²SCAN single point with band energies (6 atoms, 360 k-points, bands at 157 k-points): 21 s on 4 vCPUs (AMD EPYC).", "Our DFT code, r²SCAN single point with density of states (6 atoms, 245 k-points, 1,960-point k-mesh for the density of states): 18 s on 4 vCPUs (AMD EPYC).", "Our DFT code, r²SCAN+SOC single point with density of states (6 atoms, 245 k-points, 1,960-point k-mesh for the density of states): 24 s on 16 vCPUs (AMD EPYC).", "Together these used 14 vCPU-minutes."]}}